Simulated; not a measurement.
{"formula": "K2PuI4Cl2", "space_group": "C2/m", "property": "magnetic ground state among collinear orders", "method": {"name": "r²SCAN+U (U = 1 eV on Pu)", "program": "dft", "known_error": "Our tests don't give its error for the magnetic order of a compound of Np or Pu, and it can choose the wrong order, or give one to a crystal that really has none."}, "notes": ["The moments are spins alone, and a site's is that within a sphere whose radius is about 0.4 of its atom's shortest bond.", "The values with spin–orbit coupling rest on a further run, with no atom moved and the spins started along c. All the others leave it out. A small change in an actinide's spin doesn't show that the coupling matters little.", "The moments on plutonium are the spins alone, without the orbital moment, which opposes the spin and is usually as large or larger. The real moments on plutonium, and their order, may be quite different, or they may vanish."], "caution": "Some of these results are doubtful; see the notes after them.", "values": {"magnetic_order": "antiferromagnetic", "kind_of_order_is_decided_in_this_method": true, "net_moment_μB_per_formula_unit": 0.0, "site_moments_μB": {"Pu": [4.05, -4.05], "I": [0.05, -0.05], "Cl": [0.03, -0.03]}, "with_spin_orbit": {"sizes_of_spin_moments_μB": {"Pu": 3.85}}, "without_it_on_the_same_k_points": {"sizes_of_spin_moments_μB": {"Pu": 4.05}}, "list_of_orders": [{"order": "the ground state's order (spins opposed in half of the Pu–Pu pairs at 7.88 Å)", "energy_meV_per_magnetic_atom": -4.7}, {"order": "parallel spins", "energy_meV_per_magnetic_atom": 0}, {"order": "spins opposed in all of the Pu–Pu pairs at 7.88 Å", "energy_meV_per_magnetic_atom": 0.0}]}, "structure": {"cell": {"a": 13.46, "b": 8.215, "c": 8.309, "beta": 128.16}, "sites": [["K", "4i", 0.2486, 0, 0.7799], ["Pu", "2a", 0, 0, 0], ["I", "8j", 0.044, 0.2541, 0.2983], ["Cl", "4i", 0.2352, 0, 0.1475]], "relaxed_in": "r²SCAN+U (U = 1 eV on Pu)", "starting_structure": "a calculated one, made by putting other elements into a structure from the Materials Project or the Crystallography Open Database and relaxing it with the learned potential PET-OMat"}, "ground_state": {"method": "r²SCAN+U", "program": "dft", "energy_above_hull_meV_per_atom": 76}, "notes_on_the_results": {"notes": ["By their coarse meshes of k-points, the list's energies can be several meV off.", "Spins are opposed in half of the Pu–Pu pairs at 7.88 Å and in all at 8.22 Å. The spins form alternating (1 1 −1) layers, 5.8 Å apart. With its spins parallel, the net moment is 4.00 μB per formula unit, which counts the spin outside the spheres too.", "This is the lowest state found from nine collinear starts. The list's distances and energies, per Pu, are from rougher runs with fewer k-points, on the structure relaxed from parallel spins. With the two compared states relaxed and with the full k-points, this state lies 4.7 meV per Pu below parallel spins. The list leaves out further states, from +0.8 up.", "The electrons with a U may settle in several states, and this is the lowest that a search found in this cell."]}}